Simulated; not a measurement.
{"formula": "KLiRhF5", "space_group": "C2/c", "property": "Bader charges", "method": {"name": "r²SCAN, with Bader's analysis of the density", "program": "our DFT code", "known_error": "In our tests on over 100 crystals, our DFT code's and VASP's mean charges of an element differed by 0.01 e in the median, and by about 0.3 e at most, in perchlorates, where our DFT code's match a calculation with all the electrons."}, "notes": ["Sites are numbered by element in the order of the structure's list, and are given only where an element's atoms differ by 0.05 e or more.", "A Bader charge is not an oxidation state: in a salt it's usually smaller, and in an alloy it also counts how the atoms share the space.", "Our own script averages the atoms' charges, and gives any maximum of the density on a bond between two like atoms of a non-metal or metalloid to those atoms.", "The remaining notes are on the crystal's structure and ground state.", "In our tests on compounds of Rh, Ir, Pd, Pt or Au with oxygen or a halogen, the gap in r²SCAN was typically 30 to 50% narrower than HSE06's, which may itself be too wide."], "structure": {"cell": {"a": 6.834, "b": 9.589, "c": 7.373, "beta": 112.22}, "sites": [["K", "4e", 0, 0.3444, 0.25], ["Li", "4e", 0, 0.6923, 0.25], ["Rh", "4a", 0, 0, 0], ["F", "4e", 0, 0.0752, 0.25], ["F", "8f", 0.094, 0.1905, 0.6006], ["F", "8f", 0.205, 0.431, 0.923]], "relaxed_in": "r²SCAN", "starting_structure": "a calculated one from the Alexandria database"}, "values": {"mean_charges_e": {"K": 0.91, "Li": 0.92, "Rh": 1.69, "F": -0.7}, "charges_of_unlike_sites_e": {"F1": -0.62, "F2": -0.72, "F3": -0.72}, "mean_basin_volumes_Å3": {"K": 18.9, "Li": 3.1, "Rh": 12.1, "F": 15.5}}, "ground_state": {"method": "r²SCAN", "program": "our DFT code", "energy_above_hull_meV_per_atom": 22, "magnetic_order": "none"}, "run_times": {"this_property": ["Our DFT code, r²SCAN single point with Bader charges (16 atoms, 180 k-points): 4 s on 16 vCPUs (AMD EPYC)."]}}